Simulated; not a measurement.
{"formula": "ZnO", "space_group": "P6_3mc", "property": "lattice thermal conductivity", "of": {"temperature_K": 300}, "method": {"name": "the phonons' Boltzmann equation with three-phonon, four-phonon and isotope scattering, and wave-like tunnelling between branches, on forces from r²SCAN", "program": "The DFT code, phono3py 4.13 and FourPhonon 1.3, with our own scripts for the force constants", "known_error": "In our test of r²SCAN near 300 K on 44 crystals that are bonded in three dimensions, it lay typically 13% above single crystals' measured values and 50% above polycrystals', and one in ten was off by a factor of 2."}, "notes": ["The conductivity is a mean over directions, for the perfect lattice as it is at 0 K, whether or not that survives to this temperature.", "The force constants were fitted to the forces in 108 randomly displaced supercells, with Born charges found by perturbation theory with r²SCAN.", "The strongest bonds set the cubic forces' share, which says little of a loosely held atom.", "The carriers' medians are weighted by the heat that each mode carries, and that of the free path needn't be the product of the other two. These medians follow whichever modes still carry the heat, so more scattering can raise them.", "Branches are counted from the lowest at each wavevector.", "The phonons' mesh has 3,971 wavevectors, and a listed mode's share of the heat is that of all its equivalent wavevectors together. The modes nearest Γ also stand for the longer waves that the mesh misses, so their shares, and those of the lowest frequencies, depend on the mesh.", "The grains' walls are taken to scatter every phonon.", "Wavevectors q are in the reciprocal axes of the conventional cell.", "The remaining notes are on the crystal's structure and ground state.", "The gap of an oxide of Zn, Cd, In or tetravalent Sn in r²SCAN is often half the real one."], "structure": {"cell": {"a": 3.236, "c": 5.21}, "sites": [["Zn", "2b", "1/3", "2/3", 0], ["O", "2b", "1/3", "2/3", 0.3798]], "relaxed_in": "r²SCAN", "starting_structure": "a measured one from the Crystallography Open Database"}, "values": {"conductivity_W_per_m_K": 49, "conductivity_by_axis_W_per_m_K": {"a": 46, "b": 46, "c": 53}, "isotopically_pure_conductivity_W_per_m_K": 54, "conductivity_in_100_nm_grains_W_per_m_K": 22, "lattice_thermal_diffusivity_mm2_per_s": 17, "isochoric_heat_capacity_MJ_per_m3_K": 2.81, "heat_carriers": {"median_free_path_nm": 120, "median_speed_km_per_s": 2.7, "median_lifetime_ps": 43, "percent_of_heat_capacity_that_carries_half_the_heat": 2.1}, "frequency_below_which_heat_is_carried_cm-1": {"50%": 74, "90%": 158}, "percent_of_heat_by_frequency_cm-1": {"0 to 25": 6, "25 to 50": 27, "50 to 75": 18, "75 to 100": 17, "100 to 125": 13, "125 to 150": 8, "150 to 175": 4, "175 to 200": 2, "200 to 225": 2, "over 225": 3}, "percent_of_heat_by_branch": {"1": 21, "2": 26, "3": 31, "4": 9, "5": 10, "6": 1, "7 to 12": 2}, "modes_that_carry_the_most_heat": [{"branch": 3, "at": "q = (1/19, 0, 0)", "equivalent_wavevectors": 6, "frequency_cm-1": 37, "speed_km_per_s": 5.9, "lifetime_ps": 410, "percent_of_heat": 7.1}, {"branch": 3, "at": "q = (1/19, 0, 1/11)", "equivalent_wavevectors": 12, "frequency_cm-1": 50, "speed_km_per_s": 5.8, "lifetime_ps": 200, "percent_of_heat": 5.9}, {"branch": 3, "at": "q = (0, 0, 1/11)", "equivalent_wavevectors": 2, "frequency_cm-1": 38, "speed_km_per_s": 6.5, "lifetime_ps": 560, "percent_of_heat": 4.0}, {"branch": 3, "at": "q = (1/19, 1/19, 1/11)", "equivalent_wavevectors": 12, "frequency_cm-1": 73, "speed_km_per_s": 5.7, "lifetime_ps": 77, "percent_of_heat": 1.8}, {"branch": 3, "at": "q = (1/19, 0, 2/11)", "equivalent_wavevectors": 12, "frequency_cm-1": 77, "speed_km_per_s": 5.9, "lifetime_ps": 67, "percent_of_heat": 1.5}, {"branch": 3, "at": "q = (1/19, 1/19, 0)", "equivalent_wavevectors": 6, "frequency_cm-1": 64, "speed_km_per_s": 5.7, "lifetime_ps": 130, "percent_of_heat": 1.5}, {"branch": 2, "at": "q = (1/19, 0, 1/11)", "equivalent_wavevectors": 12, "frequency_cm-1": 23, "speed_km_per_s": 4.1, "lifetime_ps": 100, "percent_of_heat": 1.5}, {"branch": 2, "at": "q = (1/19, 0, 0)", "equivalent_wavevectors": 6, "frequency_cm-1": 17, "speed_km_per_s": 2.6, "lifetime_ps": 410, "percent_of_heat": 1.4}], "heat_capacity_weighted_anharmonic_linewidth_percent_of_frequency": 0.77, "cubic_forces_at_classical_thermal_displacements_percent_of_harmonic": 22, "four_phonon_percent_of_heat_carrying_phonons_scattering": 14, "tunnelling_percent_of_conductivity": 0}, "measured": ["The measured thermal conductivity of the lattice is 55 W/(m K), along c, at room temperature, by time-domain thermoreflectance, on a single crystal (Jiang et al., arXiv:1704.02358, 2017).", "The measured thermal conductivity of the lattice is 42 ± 5.8 W/(m K), in the basal plane, at room temperature, by time-domain thermoreflectance, on a single crystal (Jiang et al., arXiv:1704.02358, 2017).", "Defects scatter too, so a real sample's value tends to lie below a perfect crystal's.", "Measured: thermal conductivity 60 W/(m K) (wurtzite, 300 K).", "Measured: thermal conductivity 42 W/(m K) (in the basal plane, 295 K, time-domain thermoreflectance).", "Measured: thermal conductivity 54 W/(m K) (single crystal, along c, 300 K).", "Measured: thermal conductivity 0.6 W/(cm K).", "Measured: thermal conductivity 60 W/(m K) (wurtzite, in the basal plane)."], "ground_state": {"method": "r²SCAN", "program": "dft", "energy_above_hull_meV_per_atom": 0, "magnetic_order": "none"}, "notes_on_the_results": {"notes": ["The conductivity would be 18% higher without four-phonon scattering, and 2% lower in the relaxation-time approximation.", "Our own correction for the longest sound waves, which phono3py's mesh samples poorly, gives 10% of the conductivity.", "A separate calculation of its harmonic spectrum, by frozen waves, found no imaginary mode at its own wavevectors."]}, "run_times": {"this_property": ["Drawing of randomly displaced supercells: 1 s on 4 vCPUs (AMD EPYC).", "r²SCAN single point, 108 runs: from 7 s (16 atoms, 3×3×3 k-mesh) to 39 s (32 atoms, 18 k-points) on 4 vCPUs, summing to 30 min.", "r²SCAN single point, 4 runs (32 atoms): from 9 s (36 k-points) to 21 s (48 k-points) on 16 vCPUs, summing to 58 s.", "r²SCAN DFPT permittivity and Born charges with their ground state (4 atoms, 600 k-points, 1,568-point k-mesh for the field's response in a reduced basis): 1.7 min on 4 vCPUs (Intel Xeon).", "phono3py and FourPhonon, phonon Boltzmann transport with three-phonon scattering and randomly sampled four-phonon processes, after a fit of force constants to given forces (4 atoms, 3,971 three-phonon q-points): 4.8 min on 16 vCPUs (AMD EPYC).", "Together these used 3.7 vCPU-hours."]}}